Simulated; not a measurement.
{"title": "Oxidant's insertion, on α-cristobalite SiO₂(101) with 4.9 single silanols per nm²: first Y(MeCp)₃ binds at O–H and loses MeCp as MeCpH; and in this step O₃ adds across a C–C bond of the grafted group's MeCp", "sort": "oxidant's insertion", "process": "Steps of this sort occur in a co-reactant's half-cycle of atomic layer deposition. These molecules and this surface are one of many combinations that were calculated for comparison, and need not be a working process.", "equation": "O–Y(MeCp)₂* + O₃ → O–Y(MeCp)(MeCpO₃)*", "notation": "A star marks what is bound to the surface. The atoms before a grafted atom count the surface's hydrogens that its ligands have taken, and it may be bonded to more. MeCp is methylcyclopentadienyl.", "surface": "α-cristobalite SiO₂(101) with 4.9 single silanols per nm², carrying the product of O–H* + Y(MeCp)₃ → O–Y(MeCp)₂* + MeCpH. Its Y atom is bonded to one O and one OH of the face's own", "molecules": ["Y(MeCp)₃, tris(methylcyclopentadienyl)yttrium", "O₃, ozone"], "series": [{"series": "on α-cristobalite SiO₂(101) with 4.9 single silanols per nm²: first YL₃ binds at O–H and loses L as HL; and in this step O₃ adds across a C–C bond of the grafted group's L", "what_changes": "the ligand L", "here": "MeCp"}], "method": {"slab": "The slab was cut from the bulk crystal, with two sheets of tetrahedra. Its lowest layers are held at the bulk's places, and their cut bonds are capped with H. Its top was annealed with the learned potential PET-MAD-S 1.6, and r²SCAN+rVV10 then chose among several forms. The cell has r²SCAN+rVV10's own lattice constants. For this record DFT relaxed all but the 40 held atoms of the slab's 138 (YSi₃₂C₁₂H₂₉O₆₄), in a periodic cell of 12.86 by 12.86 Å at 99° (1.63 nm²) that is 27.5 Å high.", "dft": "Plane-wave PAW DFT in our DFT code, with a cutoff of 540 eV (around which the plane waves fade out), the Γ point alone, Gaussian smearing of 0.01 eV and a dipole correction. Each gas is one molecule in a box, at the same cutoff. Structures were converged on r²SCAN+rVV10's own forces, to 0.03 eV/Å unless a doubt says otherwise, by our optimiser, in which a learned potential only chooses the next point. Each energy is then a single point with a search for lower electronic states, magnetic ones included. The values in HSE06-D3(BJ), rev-vdW-DF2 and RPBE are such single points on r²SCAN+rVV10's structures, and not those methods' own minima or saddles. RPBE has no dispersion term, so can put a state that dispersion binds, as it does a large adsorbed molecule, far too high. The values on a finer k-mesh are single points on the same structures. VASP 6.6.1 repeated r²SCAN+rVV10's single points, with its own PAW datasets and a cutoff of 600 eV.", "search": "Paths were searched with the potential PET-MAD (PET-MAD-S 1.6, learned from r²SCAN without spin), with D3(BJ) added. From 5 choices of reacting atoms it relaxed 239 poses with the bonds half made, tried to climb from 24 of them to saddles, and drove the bonds from 20 other starts, and found 21 paths, repeats included. A second learned potential made 140 further searches for saddles and relaxed 200 poses of the adsorbed gas. The path that is given began as the second potential's proposal. 8 of the lowest paths were then tried in DFT. The record gives one that runs downhill from the gas if there is one, and otherwise the lowest, preferring those without side reactions. Each saddle has a negative curvature in DFT, and was followed down on both sides. A lower path, or another reaction altogether, may exist. Any barrier between the gas and the path's start wasn't searched for in DFT.", "zero_point_terms": "They are harmonic, from the vibrations of 12 atoms at and around the reacting bonds, with all the others held. Each is for r²SCAN+rVV10's own states, and needn't suit a method whose value is between others."}, "known_errors": ["This sort of step hasn't been checked against measurements. Where 17 of our saddles' energies from the gas were set against experiments, mostly for small molecules on silicon and metals, r²SCAN+rVV10 was off by 0.38 eV on average (70% of their mean size), and too low in 16. On the same structures the error was 0.30 eV (55%) in rev-vdW-DF2, 0.28 eV (51%) in RPBE.", "In 97 random steps of this kind, searched with one potential, a second search with twice the tries found a path more than 0.1 eV lower, or one with no barrier, in 16, where barriers averaged 0.9 eV. Three slower ones hadn't ended, and neither search can find a mechanism that wasn't among its routes.", "On our structures, mostly of non-metals, VASP's single points repeated 133 of r²SCAN+rVV10's barriers to 0.008 eV on average (1% of their mean size), and 159 reaction energies to 0.012 eV (1%). A finer k-mesh moved such values by under 0.01 eV on average (under 1%), and by 0.17 eV at most.", "Energies are electronic ones, extrapolated to no smearing, with no zero-point, thermal or entropy terms and no spin–orbit coupling. They hold for this slab and coverage, and the slab's size wasn't varied for this case."], "doubts": ["Ozone is partly a diradical, which one determinant describes poorly, so its barriers are less sure than the others'.", "Some of these results are doubtful; see the notes after them."], "reacting_bonds": {"site_and_mechanism": "across two of the ring's carbons", "bonds_to_form": ["C117–O139", "C118–O141"], "bonds_free_to_break_or_stay": ["Y112–C117", "Y112–C118"]}, "outcome": "One saddle was found on the path.", "values": [{"quantity": "barrier", "definition": "The energy of the saddle less that of the adsorbed complex. The path itself starts 0.13 eV above the latter, and no barrier between those two was calculated.", "eV": {"r²SCAN+rVV10": 0.22, "HSE06-D3(BJ)": 0.28, "rev-vdW-DF2": 0.2, "RPBE": 0.42, "r²SCAN+rVV10 on a finer k-mesh": 0.22, "r²SCAN+rVV10 in VASP": 0.23}, "agreement": "The slab's 3 methods with dispersion span 0.08 eV, or 36% of r²SCAN+rVV10's value.", "zero_point_term_to_add_eV": {"r²SCAN+rVV10": 0.04}}, {"quantity": "saddle's energy from the gas", "definition": "The energy of the saddle less that of the reactants apart. It's negative where the saddle lies below the gas's level.", "eV": {"r²SCAN+rVV10": -0.61, "HSE06-D3(BJ)": -0.22, "rev-vdW-DF2": -0.58, "RPBE": -0.03, "r²SCAN+rVV10 on a finer k-mesh": -0.61, "r²SCAN+rVV10 in VASP": -0.63}, "agreement": "The slab's 3 methods with dispersion agree on the sign, and span 0.39 eV, or 64% of r²SCAN+rVV10's value.", "zero_point_term_to_add_eV": {"r²SCAN+rVV10": 0.06}}, {"quantity": "reverse barrier", "definition": "The energy of the saddle less that of the path's end.", "eV": {"r²SCAN+rVV10": 0.65, "HSE06-D3(BJ)": 1.03, "rev-vdW-DF2": 0.45, "RPBE": 0.34, "r²SCAN+rVV10 on a finer k-mesh": 0.65, "r²SCAN+rVV10 in VASP": 0.67}, "agreement": "The slab's 3 methods with dispersion span 0.58 eV, or 89% of r²SCAN+rVV10's value.", "zero_point_term_to_add_eV": {"r²SCAN+rVV10": -0.07}}, {"quantity": "adsorption energy, with the surface already a radical", "definition": "The energy of the adsorbed complex less that of the reactants apart. In that state the surface already has unpaired spins, so the gas isn't merely adsorbed. Only places near the reacting sites were searched.", "eV": {"r²SCAN+rVV10": -0.84, "HSE06-D3(BJ)": -0.5, "rev-vdW-DF2": -0.78, "RPBE": -0.45, "r²SCAN+rVV10 on a finer k-mesh": -0.84, "r²SCAN+rVV10 in VASP": -0.86}, "agreement": "The slab's 3 methods with dispersion agree on the sign, and span 0.34 eV, or 40% of r²SCAN+rVV10's value. RPBE, without dispersion, has the same sign as r²SCAN+rVV10.", "zero_point_term_to_add_eV": {"r²SCAN+rVV10": 0.02}}, {"quantity": "reaction energy", "definition": "The energy of the path's end less that of the reactants apart. It's negative where the step releases energy. The product is the minimum in which this path ends, and may not be the lowest.", "eV": {"r²SCAN+rVV10": -1.27, "HSE06-D3(BJ)": -1.25, "rev-vdW-DF2": -1.04, "RPBE": -0.37, "r²SCAN+rVV10 on a finer k-mesh": -1.27, "r²SCAN+rVV10 in VASP": -1.3}, "agreement": "The slab's 3 methods with dispersion agree on the sign, and span 0.23 eV, or 18% of r²SCAN+rVV10's value. RPBE, without dispersion, has the same sign as r²SCAN+rVV10.", "zero_point_term_to_add_eV": {"r²SCAN+rVV10": 0.13}}], "rate_constants": {"about": "log₁₀ of rates in s⁻¹ over one saddle at one site, by harmonic transition-state theory. Each takes its method's energies, and r²SCAN+rVV10's quantum vibrations of the atoms that the zero-point terms cover, with those under 50 cm⁻¹ raised to that. The spread is that of the methods with dispersion. It isn't the whole error, since tunnelling, other paths, anharmonic motion and the other atoms' entropy are left out. None is given where a barrier is too low for the theory, or from a molecule that the method binds by under 3kT. They haven't been checked against measurements, and aren't rates of growth or etching.", "tables": [{"of": "From the gas over the saddle. It's for a free site and an ideal gas at 1 Torr, and holds while adsorbed molecules mostly desorb again. None is given where they would mostly fill the site.", "rates": [{"celsius": 100, "log10_per_second": {"r²SCAN+rVV10": null, "HSE06-D3(BJ)": 2.7, "rev-vdW-DF2": null, "RPBE": 0.2}}, {"celsius": 200, "log10_per_second": {"r²SCAN+rVV10": null, "HSE06-D3(BJ)": 2.3, "rev-vdW-DF2": null, "RPBE": 0.3}}, {"celsius": 300, "log10_per_second": {"r²SCAN+rVV10": null, "HSE06-D3(BJ)": 2.1, "rev-vdW-DF2": null, "RPBE": 0.4}}, {"celsius": 400, "log10_per_second": {"r²SCAN+rVV10": null, "HSE06-D3(BJ)": 1.9, "rev-vdW-DF2": 4.7, "RPBE": 0.5}}]}, {"of": "From the adsorbed complex over the saddle. The molecule can desorb instead, so this doesn't rank gases by how readily they react.", "rates": [{"celsius": 100, "log10_per_second": {"r²SCAN+rVV10": 8.1, "HSE06-D3(BJ)": 7.3, "rev-vdW-DF2": 8.4, "RPBE": 5.4}, "spread_in_decades": 1.1}, {"celsius": 200, "log10_per_second": {"r²SCAN+rVV10": 8.8, "HSE06-D3(BJ)": 8.2, "rev-vdW-DF2": 9.0, "RPBE": 6.6}, "spread_in_decades": 0.8}, {"celsius": 300, "log10_per_second": {"r²SCAN+rVV10": 9.2, "HSE06-D3(BJ)": 8.7, "rev-vdW-DF2": 9.4, "RPBE": 7.5}, "spread_in_decades": 0.7}, {"celsius": 400, "log10_per_second": {"r²SCAN+rVV10": 9.5, "HSE06-D3(BJ)": 9.1, "rev-vdW-DF2": 9.7, "RPBE": 8.0}, "spread_in_decades": 0.6}]}, {"of": "Backwards from the path's end over the saddle.", "rates": [{"celsius": 100, "log10_per_second": {"r²SCAN+rVV10": 5.0, "HSE06-D3(BJ)": -0.1, "rev-vdW-DF2": 7.7, "RPBE": 9.2}, "spread_in_decades": 7.8}, {"celsius": 200, "log10_per_second": {"r²SCAN+rVV10": 6.8, "HSE06-D3(BJ)": 2.8, "rev-vdW-DF2": 9.0, "RPBE": 10.1}, "spread_in_decades": 6.2}, {"celsius": 300, "log10_per_second": {"r²SCAN+rVV10": 8.0, "HSE06-D3(BJ)": 4.7, "rev-vdW-DF2": 9.8, "RPBE": 10.8}, "spread_in_decades": 5.1}, {"celsius": 400, "log10_per_second": {"r²SCAN+rVV10": 8.9, "HSE06-D3(BJ)": 6.0, "rev-vdW-DF2": 10.4, "RPBE": 11.2}, "spread_in_decades": 4.4}]}]}, "notes": ["A separate search over sites and conformers found no product of this equation alone that lies more than 0.05 eV below this path's."], "states": {"about": "All of these are r²SCAN+rVV10's, unless a key names another method. An atom's number is its place in the cell, and a bonded neighbour is any atom within about 1.3 times the sum of the covalent radii, which at a saddle can be a mere contact. Energies count from the surface before the step, with any arriving gas far away. An imaginary wavenumber is from DFT's curvature along a direction that the optimiser's model gave, so its size is a lower limit. Stiff vibrations are the harmonic ones above 1300 cm⁻¹, of the atoms around the reacting bonds alone. Atoms' moments are Hirshfeld's. A slab's gap and edges are those of the whole thin slab at its k-points, surface states and underside included, so they aren't the material's own. Where a molecule has no bound empty level, its LUMO is a state of its box. The dipole is the whole cell's, and is positive where its positive end is on top.", "in_order": [{"state": "the surface before the step", "is": "a minimum", "lengths_Å": {"Y112–C117": 2.63, "Y112–C118": 2.63}, "stiff_vibrations_per_cm": [1353, 1420, 1444, 3186, 3191, 3208, 3286], "bonded_neighbours_Å": {"Y112": "O98 2.20, O105 2.47, 10 C at 2.61 to 2.73", "C117": "H124 1.08, C118 1.41, C116 1.42, Y112 2.63", "C118": "H125 1.07, C117 1.41, C113 1.42, Y112 2.63"}, "bader_charges_e": {"Y112": 2.05, "C117": -0.14, "C118": -0.16}, "gap_eV": {"r²SCAN+rVV10": 3.89, "HSE06-D3(BJ)": 4.52}, "band_edges_from_the_vacuum_eV": {"r²SCAN+rVV10": {"highest_filled": -5.37, "lowest_empty": -1.47}, "HSE06-D3(BJ)": {"highest_filled": -5.78, "lowest_empty": -1.26}}, "dipole_e_Å": 0.05}, {"state": "the arriving gas", "is": "a molecule of O₃", "bonded_neighbours_Å": {"O139": "O140 1.27", "O141": "O140 1.27"}, "bader_charges_e": {"O139": -0.1, "O141": -0.1}, "moments_muB": {"molecule": 0.0, "O139": 0.34, "O141": -0.34}, "homo_lumo_gap_eV": {"r²SCAN+rVV10": 2.37, "HSE06-D3(BJ)": 4.42}}, {"state": "the adsorbed complex", "is": "a minimum off the path, the lowest that was found with the gas whole, which may lie at another site", "energy_eV": -0.84, "lengths_Å": {"O141–H110": 1.63, "O139–H111": 1.73}, "stiff_vibrations_per_cm": [1358, 1397, 1441, 3210, 3211, 3236, 3268], "bonded_neighbours_Å": {"H110": "O107 1.00", "H111": "O108 0.99", "O139": "O140 1.30", "O141": "O140 1.34"}, "bader_charges_e": {"H110": 0.66, "H111": 0.65, "O139": -0.31, "O141": -0.42, "sum over the atoms from the gas": -0.62}, "moments_muB": {"cell": 0.0, "O140": 0.3, "O139": 0.26, "O141": 0.18, "C114": -0.17}, "gap_eV": {"r²SCAN+rVV10": 0.07, "HSE06-D3(BJ)": 0.22}, "dipole_e_Å": 0.61}, {"state": "the path's start", "is": "a minimum", "energy_eV": -0.7, "lengths_Å": {"C117–O139": 3.12, "C118–O141": 2.32, "Y112–C117": 2.68, "Y112–C118": 2.7}}, {"state": "the saddle", "is": "a saddle", "energy_eV": -0.61, "lengths_Å": {"C117–O139": 2.69, "C118–O141": 1.81, "Y112–C117": 2.74, "Y112–C118": 2.81}, "angles_deg": {"Y112–C117–O139": 166, "Y112–C118–O141": 170}, "imaginary_wavenumber_per_cm": 224, "stiff_vibrations_per_cm": [1386, 1462, 3206, 3213, 3240, 3250], "bonded_neighbours_Å": {"Y112": "O98 2.14, O105 2.44, 10 C at 2.59 to 2.82", "C117": "H124 1.08, C116 1.38, C118 1.46, Y112 2.74", "C118": "H125 1.08, C113 1.46, C117 1.46, Y112 2.81", "O139": "O140 1.35", "O141": "O140 1.33"}, "bader_charges_e": {"Y112": 2.07, "C117": -0.08, "C118": 0.07, "O139": -0.44, "O141": -0.26, "sum over the atoms from the gas": -0.64}, "gap_eV": {"r²SCAN+rVV10": 1.65, "HSE06-D3(BJ)": 2.32}, "dipole_e_Å": 0.25}, {"state": "the path's end", "is": "a minimum", "energy_eV": -1.27, "lengths_Å": {"C117–O139": 1.47, "C118–O141": 1.45, "Y112–C117": 3.1, "Y112–C118": 3.03}, "stiff_vibrations_per_cm": [1312, 1328, 1353, 3080, 3132, 3178, 3180], "bonded_neighbours_Å": {"Y112": "O98 2.15, O105 2.48, 8 C at 2.58 to 2.71", "C117": "H124 1.09, O139 1.47, C116 1.50, C118 1.57", "C118": "H125 1.09, O141 1.45, C113 1.51, C117 1.57", "O139": "O140 1.44, C117 1.47", "O141": "O140 1.43, C118 1.45"}, "bader_charges_e": {"Y112": 2.05, "C117": 0.39, "C118": 0.43, "O139": -0.54, "O141": -0.5, "sum over the atoms from the gas": -1.1}, "gap_eV": {"r²SCAN+rVV10": 3.27, "HSE06-D3(BJ)": 4.03}, "dipole_e_Å": 0.08}]}, "structures": {"about": "Positions in Å of the reacting groups and the atoms that hold them, with the vacuum along +z. The slab is periodic in its plane, so two bonded atoms may be printed a cell apart. The minima and saddles are r²SCAN+rVV10's.", "the path's start": "Y112 2.75 11.17 15.56; C113 3.46 8.74 16.48; C116 1.32 9.35 17.01; C117 1.30 8.91 15.68; C118 2.62 8.48 15.36; H124 0.45 8.88 15.03; H125 2.96 8.12 14.40; O139 0.08 6.19 16.57; O140 1.37 6.21 16.87; O141 2.16 6.26 15.88", "the saddle": "Y112 2.77 11.17 15.55; C113 3.44 8.73 16.45; C116 1.32 9.37 17.08; C117 1.21 8.93 15.77; C118 2.50 8.38 15.39; H124 0.33 8.94 15.15; H125 2.81 8.28 14.36; O139 0.22 6.47 16.28; O140 1.53 6.32 16.62; O141 2.33 6.59 15.60", "the path's end": "Y112 2.76 11.31 15.63; C113 3.55 8.96 16.37; C116 1.38 9.48 16.97; C117 1.21 8.63 15.76; C118 2.69 8.30 15.32; H124 0.56 8.98 14.96; H125 2.91 8.52 14.28; O139 0.66 7.29 16.06; O140 1.84 6.55 16.44; O141 2.73 6.85 15.37"}, "notes_on_the_results": {"doubts": ["In the adsorbed complex the surface's own atoms have moments of 0.8 μB in all, where they had almost none. So an electron has already passed, or a bond has opened, and any value that counts from that state isn't from the unreacted gas.", "The program warned of the electronic state or energy of the adsorbed complex (changed order)."]}, "run_times": ["search for the lowest product with the learned potential PET-MAD and D3(BJ), 2 runs (141 to 152 atoms): 520 to 933 s each on 16 vCPUs (AMD EPYC).", "first guesses at the step's saddles with the learned potential PET-MAD and D3(BJ), 2 runs (141 to 152 atoms): 294 to 761 s each on 16 vCPUs (AMD EPYC, Intel Xeon).", "relaxations with a learned potential, and not DFT, 3 runs (138 to 141 atoms): 30 to 75 s each on one shared H100.", "checks of the proposed structures with the learned potential PET-MAD and D3(BJ), 3 runs (141 to 152 atoms): 34 to 325 s each on 8 vCPUs (AMD EPYC, Intel Xeon).", "r²SCAN+rVV10 relaxation in our DFT code, with the learned potential PET-MAD choosing the steps, 14 runs (112 to 141 atoms): 40 to 1,575 s each on 16 vCPUs (AMD EPYC, Intel Xeon).", "r²SCAN+rVV10 single point in our DFT code, with a search for lower electronic states, 18 runs (112 to 141 atoms): 43 to 628 s each on 16 vCPUs (AMD EPYC, Intel Xeon, Intel Xeon 6975P-C).", "r²SCAN+rVV10 relaxation of a molecule in our DFT code, with the learned potential PET-MAD choosing the steps (40 atoms): 51 s on 16 vCPUs (AMD EPYC).", "r²SCAN+rVV10 single point of a molecule in our DFT code, with a search for lower electronic states (40 atoms): 133 s on 16 vCPUs (Intel Xeon).", "search for the step's paths with the learned potential PET-MAD and D3(BJ) (141 atoms): 6,894 s on 16 vCPUs (AMD EPYC).", "searches for saddles and their ends with a learned potential, and not DFT, 3 runs (141 atoms): 16 to 210 s each on one shared H100.", "r²SCAN+rVV10 relaxation of a molecule in our DFT code, with the learned potential PET-MAD choosing the steps, 2 runs (3 atoms): 18 to 55 s each on 8 vCPUs (AMD EPYC).", "r²SCAN+rVV10 single point of a molecule in our DFT code, with a search for lower electronic states, 3 runs (3 atoms): 31 to 57 s each on 8 vCPUs (AMD EPYC).", "r²SCAN+rVV10 search for saddles and their ends in our DFT code, with the learned potential PET-MAD choosing the steps (141 atoms): 3,821 s on 16 vCPUs (AMD EPYC).", "rev-vdW-DF2 single point of a molecule in our DFT code, with a search for lower electronic states (3 atoms): 19 s on 8 vCPUs (AMD EPYC).", "RPBE single point of a molecule in our DFT code, with a search for lower electronic states (3 atoms): 10 s on 8 vCPUs (AMD EPYC).", "HSE06-D3(BJ) single point of a molecule in our DFT code, with a search for lower electronic states (3 atoms): 12 s on 8 vCPUs (AMD EPYC).", "rev-vdW-DF2 single point in our DFT code, with a search for lower electronic states (138 atoms): 59 s on 16 vCPUs (AMD EPYC).", "RPBE single point in our DFT code, with a search for lower electronic states (138 atoms): 134 s on 16 vCPUs (Intel Xeon).", "HSE06-D3(BJ) single point in our DFT code, with a search for lower electronic states (138 atoms): 21 s on one H100.", "rev-vdW-DF2 single points on 3 structures in our DFT code, with a search for lower electronic states (141 atoms): 473 s on 16 vCPUs (Intel Xeon).", "RPBE single points on 3 structures in our DFT code, with a search for lower electronic states (141 atoms): 214 s on 16 vCPUs (AMD EPYC).", "HSE06-D3(BJ) single points on 3 structures in our DFT code, with a search for lower electronic states (141 atoms): 74 s on one H100.", "r²SCAN+rVV10 single points on 3 structures in our DFT code, with a search for lower electronic states (141 atoms): 891 s on 16 vCPUs (AMD EPYC).", "r²SCAN+rVV10 force constants by finite differences in our DFT code, 4 runs (138 to 141 atoms): 628 to 2,536 s each on 16 vCPUs (AMD EPYC).", "r²SCAN+rVV10 force constants by finite differences in our DFT code (3 atoms): 103 s on 8 vCPUs (AMD EPYC)."]}